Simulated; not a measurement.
{"formula": "Rb2NbSCl5", "space_group": "I4mm", "property": "refractive index and optical absorption", "method": {"name": "r²SCAN+rVV10 by independent particles, moved to HSE06's gap, without excitons, local fields, phonons or spin–orbit coupling", "program": "dft", "known_error": "In our tests on 54 crystals with direct gaps over 1.2 eV, it missed the refractive index measured below the gap by 3% on average, while Abbe numbers were about a quarter too high, and absorption near the edge was often only half the measured."}, "notes": ["The onsets share the error of HSE06's gap. We have no test on such crystals, and in our tests on other compounds of early transition metals HSE06 was usually wider than the measured gap, mostly an edge of absorption, by 0.4 to 1.0 eV.", "The remaining notes are on the crystal's structure and ground state.", "The gap of a halide in r²SCAN+rVV10 is typically 25 to 35% too narrow, by our tests."], "values": {"refractive_index_at_long_wavelengths": 1.98, "electronic_permittivity": 3.9, "refractive_index_at_589_nm": 2.07, "refractive_index_at_589_nm_by_polarisation": {"across c": 1.99, "along c": 2.24}, "birefringence_at_long_wavelengths": 0.191, "birefringence_at_589_nm": 0.252, "abbe_number": 12, "onset_of_direct_absorption_at_1_per_μm_eV": 3.44, "onset_above_band_gap_eV": 0.55, "onset_of_direct_absorption_at_10_per_μm_eV": 3.67, "direct_absorption_at_589_nm_per_μm": 0, "efficiency_of_an_ideal_solar_cell_0.5_μm_thick_by_direct_absorption_percent": 1.9}, "structure": {"cell": {"a": 6.968, "c": 10.118}, "sites": [["Rb", "4b", 0, 0.5, 0], ["Nb", "2a", 0, 0, 0.2277], ["S", "2a", 0, 0, 0.011], ["Cl", "2a", 0, 0, 0.4854], ["Cl", "8c", 0.2433, 0.2433, 0.2533]], "relaxed_in": "r²SCAN+rVV10", "starting_structure": "a calculated one from the Alexandria database"}, "ground_state": {"method": "r²SCAN+rVV10", "program": "dft", "energy_above_hull_meV_per_atom": 0, "magnetic_order": "none"}, "notes_on_the_results": {"notes": ["Every transition is moved up by 0.83 eV, which makes the least direct gap 2.90 eV, as in HSE06. That is also its band gap, to within 0.02 eV.", "The transition across r²SCAN+rVV10's least direct gap, at Γ, is weak: its Kane energy 2|p|²/m is 0.02 eV, as a mean over polarisations (0.03 across c and 0.00 along c). That is summed over the 2 transitions within about 0.03 eV of the lowest. The first transition at that point whose mean Kane energy is 1 eV or more lies 1.17 eV higher.", "Direct absorption that is under 1 per μm, but can still matter in a thick piece, begins at the least direct gap of 2.90 eV.", "The polarisations' onsets lie close together: their spread, from where one reaches 1 per μm to where all do, is 0.06 eV.", "Up to 10 eV, the mean ε₂, smoothed by 0.1 eV, has peaks of 7.1 at 4.3 eV, 1.4 at 5.3 eV and 4.2 at 6.6 eV.", "Sunlight (AM1.5G) offers 2.5 mA/cm² above the band gap of 2.89 eV, of which a film 500 nm thick on a mirror, with no reflection at its front, absorbs 0.8. With only the radiative loss of a perfect absorber with that gap, a film's efficiency would be 1.9%."]}, "run_times": {"this_property": ["HSE06 single point with band energies (9 atoms, 75 k-points, bands at 5 k-points): 35 s on 16 vCPUs (Intel Xeon).", "r²SCAN+rVV10 single point with independent-particle optics (9 atoms, 75 k-points, 86 bands, k·p interpolation between the k-points): 61 s on 4 vCPUs (Intel Xeon).", "r²SCAN+rVV10 single point with independent-particle optics (9 atoms, 75 k-points, 1 k-point for the optics, 22 empty bands): 36 s on 4 vCPUs (Intel Xeon).", "Together these used 16 vCPU-minutes."]}}